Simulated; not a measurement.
{"fragment": "AlCl3", "formula": "AlCl3", "covered_by": "dmbd*, 3 in the cell, or 1.9 a nm²", "abbreviations": {"dmbd": "2,3-dimethylbutadiene, C6H10"}, "face": "RuAl(100)", "about": "Part of a network of reactions for the thermal atomic layer deposition of RuAl on itself. The slab was cut from the crystal at rev-vdW-DF2's lattice (a = 2.993 Å), and is 8.8 Å thick, with its lowest 57% of atoms held and Al outermost. In rev-vdW-DF2 it had the lowest surface energy of 8 endings of 5 low-index faces that aren't polar, each in its smallest cell, at chemical potentials midway between those of the film's equilibria with its two neighbouring solids. In rev-vdW-DF2's tests of this slab with Cl, CO and an adatom, a finer k-mesh than the energies' moved an energy of adsorption by up to 0.02 eV (0.9%), a wider cell (where the site was the same) by 0.02 eV (0.9%), and more held layers by 0.02 eV (1.2%), where the percentages are of those energies' mean size.", "method": "Plane-wave PAW DFT in our DFT code. rev-vdW-DF2 made the structures and vibrations, from starts that learned potentials proposed, and r²SCAN+rVV10, optB88-vdW and RPBE are single points on those structures. optB88-vdW is close kin to rev-vdW-DF2, so their agreement shows little. RPBE has no dispersion, so it binds large fragments too weakly, to the slab and to each other. A star marks what is adsorbed. Energies are electronic, with no zero-point energy unless they say so. PET-MAD ran with D3 dispersion. The slab is Al72Ru54, with its lowest 72 atoms held, in a cell of 1.61 nm² by 27.5 Å, with a dipole correction. Its k-mesh is 2×2 shifted for structures and 3×3 for energies, which are extrapolated from a Gaussian smearing of 0.2 eV. Each energy had a search for lower electronic states. rev-vdW-DF2's also tested for a magnet, and the other methods have spin only where it found one. In a bond or a structure the slab's atoms are marked (s) and the layer's (l), and z is from the slab's highest atom under the layer alone. Atoms count as bonded within 1.22 times the sum of their covalent radii plus 0.1 Å, and hollows of different stacking aren't told apart. Wavenumbers are with the slab held still, so by the reduced mass the stretch of a bond to one of its atoms is too low, by up to about half where that atom is much the lighter. The layer is held still too, so the stretch of a heavy atom's bond to one of its light atoms can be several times too low. The layer's copies are spectators, and whatever the equation names is added to them. Every structure has that same count, which stay whole on the slab but are arranged anew, and its energy is taken against the layer alone, as its own search arranged it, which needn't be the lowest way. What is added can squeeze the spectators into the rest of a small cell, which can cost more than on a wide face at this coverage. Only a metal atom that is added, bare or in a complex, may bond to spectators, and not if one of its ligands is their like. Any other bond to one counts as another species, and so as another step. Whether such a layer would form, or last at a process's temperature, isn't tested here.", "the_layer_alone_in_rev-vdW-DF2": {"copies_by_their_bonds": {"C to 1 Al (×3)": 2, "C to 1 Al (×2)": 1}}, "known_errors": ["Against 9 binding energies of H, O and small molecules on Ru, Rh and Ir, derived from measurements, the mean absolute error was 0.33 eV (29% of the mean size) in rev-vdW-DF2, 0.49 (43%) in r²SCAN+rVV10, 0.33 (29%) in optB88-vdW and 0.29 (25%) in RPBE. In rev-vdW-DF2, all of them were too strong. RPBE's error is mostly that of NH₃ and two alkanes, which it binds too weakly or not at all. In rev-vdW-DF2, 7 differences between them of over 0.2 eV (0.61 on average) were 25% off, and 100% had the right sign. So rev-vdW-DF2 missed our pass mark (0.2 eV and 25%, with differences under 50% off and 85% right in sign). Trends between faces are barely tested. No measured case had a halogen, a precursor or a large ligand, or was on Mo or a compound.", "In all 26 whole reactions that were checked against tabulated enthalpies (of metal halides, carbonyls and RuO₄), all four methods put the way from the gaseous precursor to the film too far uphill, by a mean 1.6 to 1.9 eV a molecule (47% to 57% of the mean size). Their spread doesn't show this error, and how it's shared among the steps is unknown.", "That check is of clean faces. Among spectators only two values were checked, water's binding among O on Ru and CO's barrier to burning among O on Rh (with 0.44 of a layer, against the measured 0.5), and the mean absolute error was 0.18 eV (20% of the mean size) in rev-vdW-DF2, 0.33 (37%) in r²SCAN+rVV10, 0.18 (21%) in optB88-vdW and 0.27 (30%) in RPBE. These are too few for a pass.", "A lower arrangement may exist. A fragment that is no step's reactant has seldom had such a start.", "Of 161 random states and tops on covered faces, a search twice as long from another seed found one lower by over 0.1 eV for 29 (18%), by 1.12 eV at most, and only a higher one for 25. It found one for 1 of the 2 that had none.", "In 14 random cases with no spin in the narrower cells, VASP's r²SCAN+rVV10 gave the saddles' heights over their two ends within 0.008 eV of this program's on average (1.0% of their mean size), and 0.04 eV at worst."], "search": "The learned potential PET-MAD relaxed 56 starts, and then 48 changes to the lowest. The starts brought the free molecule down onto the layer or into a hole in it, or took its poses from the clean face, so a lower form may lie behind a barrier. Another learned potential relaxed the lowest again. DFT relaxed 5 of the proposed structures.", "reaction": "AlCl3(g) → AlCl3*", "its_energy_eV": {"covered": {"rev-vdW-DF2": -2.5, "r²SCAN+rVV10": -2.63, "optB88-vdW": -2.58, "RPBE": -1.14, "range": "1.49 eV, 67% of their mean size (0.13 eV without RPBE)", "signs": "agree"}, "clean": {"rev-vdW-DF2": -2.54, "r²SCAN+rVV10": -2.66, "optB88-vdW": -2.57, "RPBE": -1.67}}, "rise_from_the_clean_face_eV": {"rev-vdW-DF2": 0.04, "r²SCAN+rVV10": 0.03, "optB88-vdW": 0.0, "RPBE": 0.54, "range": "0.54 eV, 354% of their mean size (0.04 eV without RPBE)", "signs": "too near zero to tell"}, "entrance": "PET-MAD pressed the molecule through the layer onto the slab and lifted it off in several ways, and DFT relaxed only the highest point of the lowest one or two, with the height of its centre held and springs that keep its bonds from stretching far, which can raise it. A point whose layer then moved by over 0.8 Å is passed over, so the easiest way in may be lower. It lay 5.0 Å from the slab, and at -0.25 eV against the free molecule in rev-vdW-DF2. So no clear barrier over the gas was seen, but the potential may hide one further in. The layer moved by up to 0.5 Å in that relaxation, so a point further in may lie higher.", "in_rev-vdW-DF2": {"bonded": "Al to 4 Al and 1 Ru; Cl to 1 Al (×3)", "bonded_on_the_clean_face": "Al to 4 Al and 1 Ru; Cl to 1 Al (×3)", "bonds_to_the_slab_Å": {"Al1–Ru(s)": [2.48], "Al1–Al(s)": [2.67, 2.78, 2.78, 3.01], "Cl2–Al(s)": [2.61], "Cl3–Al(s)": [2.62], "Cl4–Al(s)": [2.41]}, "own_bonds_Å": {"Al1–Cl2": 2.22, "Al1–Cl3": 2.22, "Al1–Cl4": 2.32}, "bader_charge_e": -0.46, "bader_charges_e": {"Al1": 2.1, "Cl2": -0.84, "Cl3": -0.84, "Cl4": -0.87}, "work_function_eV": {"the_layer_alone": 3.53, "with_it": 3.88}, "wavenumbers_cm-1": "55 81 87 114 132 168 173 173 230 330 399 445", "to_the_nearest_spectators_Å": ["Cl2–H(l) 2.68", "Cl4–H(l) 2.86", "Cl3–H(l) 3.10"], "structure_Å": "Al1 0.00 0.00 1.40; Cl2 1.89 0.60 2.40; Cl3 -1.89 0.62 2.39; Cl4 -0.01 -2.16 2.24; Ru(s) 0.01 0.15 -1.08; Al(s) 0.01 2.44 -0.35; Al(s) -2.28 0.27 -0.17; Al(s) 0.01 -2.16 -0.18; Al(s) 2.29 0.26 -0.16; H(l) 3.92 2.33 2.56; H(l) 0.96 -4.82 2.61; H(l) -3.89 -1.74 2.53"}, "notes": ["Some of the clean face's values are from a cell of another width."], "run_times": ["a search for a fragment's layers with the learned potential PET-MAD (270 atoms): 7,916 s on 16 vCPUs (AMD EPYC).", "anneals by molecular dynamics, and relaxations with a learned potential, and not DFT (174 atoms): 69 s on one shared H100.", "relaxations with a learned potential, and not DFT, 2 runs (174 to 178 atoms): 2 s each on one shared H100.", "rev-vdW-DF2 relaxation of a slab in our DFT code, 9 runs (174 to 178 atoms): 207 to 465 s each on 16 vCPUs (AMD EPYC, Intel Xeon).", "rev-vdW-DF2 single point on a slab in our DFT code, with a search for lower electronic states, 6 runs (174 to 178 atoms): 55 to 1,418 s each on 16 vCPUs (AMD EPYC, Intel Xeon).", "a search for a fragment's poses with the learned potential PET-MAD (130 atoms): 693 s on 16 vCPUs (AMD EPYC).", "a search for a fragment's poses among spectators with the learned potential PET-MAD (178 atoms): 1,538 s on 16 vCPUs (AMD EPYC).", "r²SCAN+rVV10 single point on a slab in our DFT code, with a search for lower electronic states, 4 runs (174 to 178 atoms): 240 to 1,248 s each on 16 vCPUs (AMD EPYC, Intel Xeon).", "optB88-vdW single point on a slab in our DFT code, with a search for lower electronic states, 4 runs (174 to 178 atoms): 77 to 314 s each on 16 vCPUs (AMD EPYC, Intel Xeon).", "RPBE single point on a slab in our DFT code, with a search for lower electronic states, 4 runs (174 to 178 atoms): 71 to 162 s each on 16 vCPUs (AMD EPYC, Intel Xeon).", "rev-vdW-DF2 force constants of an adsorbate by finite differences in our DFT code (178 atoms): 2,229 s on 16 vCPUs (Intel Xeon).", "rev-vdW-DF2 relaxation with a molecule's height held in our DFT code, with the learned potential PET-MAD choosing the steps, 2 runs (178 atoms): 191 to 196 s each on 16 vCPUs (AMD EPYC)."]}